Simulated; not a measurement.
{"formula": "La2Cu3Zn5", "space_group": "P-4m2", "property": "plasma frequency and Fermi velocity", "method": {"name": "r²SCAN", "program": "Our DFT code and BoltzTraP2 26.3.1", "known_error": "In our tests on 28 metals, its plasma frequencies missed the measured ones by 13% in the median and were mostly too high, most of all in the magnets Fe and FeSn, at 1.7 and 2.6 times the measured."}, "notes": ["BoltzTraP2 interpolated the bands from 720 irreducible k-points. The sums over the Fermi surface are at 300 K, without spin–orbit coupling. The plasma frequency is Drude's, unscreened. All electrons are taken to have one mean free path λ, which isn't calculated. Correlations that make electrons heavier are left out."], "structure": {"cell": {"a": 4.322, "c": 9.886}, "sites": [["La", "2g", 0, 0.5, 0.2411], ["Cu", "1a", 0, 0, 0], ["Cu", "2g", 0, 0.5, 0.8839], ["Zn", "1b", 0.5, 0.5, 0], ["Zn", "1c", 0.5, 0.5, 0.5], ["Zn", "1d", 0, 0, 0.5], ["Zn", "2g", 0, 0.5, 0.6364]], "relaxed_in": "r²SCAN", "starting_structure": "a calculated one from the Alexandria database"}, "values": {"plasma_frequency_eV": 4.11, "rms_fermi_velocity_1e5_m_per_s": 4.03, "resistivity_times_mean_free_path_1e-16_ohm_m2": 13.0, "lowest_plasma_frequency_eV": 3.14, "highest_plasma_frequency_eV": 4.52, "resistivity_times_mean_free_path_along_best_axis_1e-16_ohm_m2": 10.5, "resistivity_times_mean_free_path_along_worst_axis_1e-16_ohm_m2": 23.9}, "ground_state": {"method": "r²SCAN", "program": "our DFT code", "energy_above_hull_meV_per_atom": 60, "magnetic_order": "none"}, "repeats": [{"of": "a sum over the Fermi surface", "report": ["Fermi surface at 300 K, on the structure that our DFT code relaxed, by BoltzTraP2 on VASP's bands in r²SCAN without spin–orbit coupling.", "The plasma frequency is 4.57 eV in the ab plane and 3.19 along c, with a root mean square of 4.16. The root-mean-square velocity is 4.08 × 10⁵ m/s. On its own k-mesh and at 300 K, this sum has 0.74 states per eV and atom at the Fermi level.", "With one mean free path for all electrons, the resistivity times that path is 10.4 × 10⁻¹⁶ Ω m² in the ab plane and 23.8 along c, with a harmonic mean of 12.8.", "Each run chooses its own uniform k-mesh, which here has 22,932 points, so part of any difference from another run may be the mesh's."], "run_times": {"this_calculation": ["BoltzTraP2, band interpolation and Boltzmann transport, 5 runs (10 atoms, 8 bands): from 5 s (50 irreducible k-points) to 31 s (1,771 irreducible k-points) on 4 vCPUs, summing to 56 s."]}}], "notes_on_the_results": {"notes": ["The plasma frequency is 4.52 eV in the ab plane and 3.14 along c, with a root mean square of 4.11. On their own k-mesh, these sums have 0.74 states per eV and atom at the Fermi level.", "The resistivity times λ is 10.5 × 10⁻¹⁶ Ω m² in the ab plane and 23.9 along c, with a harmonic mean of 13.0."]}, "run_times": {"this_property": ["Our DFT code, r²SCAN single point with band energies (10 atoms, 256 k-points, bands at 50 k-points): 54 s on 4 vCPUs (Intel Xeon).", "Our DFT code, r²SCAN single point with band energies, 6 runs (10 atoms, 256 k-points): from 19 s to 43 s (both of those: bands at 320 k-points) on 16 vCPUs, summing to 2.5 min.", "BoltzTraP2, band interpolation and Boltzmann transport, 4 runs (10 atoms, 8 bands): from 5 s (50 irreducible k-points) to 8 s (720 irreducible k-points) on 4 vCPUs (Intel Xeon), summing to 24 s.", "Together these used 45 vCPU-minutes."]}}